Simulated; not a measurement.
{"formula": "KNaAgP", "space_group": "P2_1/m", "property": "effective masses", "method": {"name": "r²SCAN+rVV10 without spin–orbit coupling or phonons, as the bare bands' conductivity masses, averaged over each edge's carriers at 300 K", "program": "The DFT code and BoltzTraP2 26.3.1", "known_error": "In our tests against HSE06 with spin–orbit coupling, r²SCAN's mean masses were 8% off for the electrons of 12 semiconductors and 13% off for the holes of nine, which were mostly too light."}, "notes": ["A carrier's mass is the harmonic mean over directions.", "The distance to the next band is the least at one k-point, among the states within 0.1 eV of the edge.", "Coordinates of k are in the reciprocal axes of the conventional cell.", "The remaining notes are on the crystal's structure and ground state.", "The gap in r²SCAN+rVV10 is typically 20 to 30% too narrow, by our tests."], "values": {"electron_mass_mₑ": 0.31, "electron_masses_by_direction_mₑ": {"along b": 0.14, "at 9° from c": 0.68, "at 9° from the normal to the bc plane": 0.84}, "electron_density_of_states_mass_mₑ": 0.42, "effective_density_of_conduction_states_at_300_K_per_cm3": 6.9e+18, "conduction_bottom_at": "Γ", "distance_to_the_next_conduction_band_eV": 0.5, "hole_mass_mₑ": 0.66, "hole_masses_by_direction_mₑ": {"along b": 0.28, "at 16° from the normal to the ab plane": 1.5, "at 16° from a": 2.8}, "hole_density_of_states_mass_mₑ": 1.0, "effective_density_of_valence_states_at_300_K_per_cm3": 2.5e+19, "valence_top_at": "zone-boundary point k = (0, 0, 0.5)", "distance_to_the_next_valence_band_eV": 0.08}, "structure": {"cell": {"a": 5.727, "b": 5.63, "c": 6.209, "beta": 102.64}, "sites": [["K", "2e", 0.4521, 0.25, 0.811], ["Na", "2e", 0.8189, 0.25, 0.4879], ["Ag", "2a", 0, 0, 0], ["P", "2e", 0.2415, 0.25, 0.2858]], "relaxed_in": "r²SCAN+rVV10", "starting_structure": "a calculated one from the Open Quantum Materials Database"}, "ground_state": {"method": "r²SCAN+rVV10", "program": "dft", "energy_above_hull_meV_per_atom": 18, "magnetic_order": "none"}, "run_times": {"this_property": ["r²SCAN+rVV10 single point with band energies, 5 runs (8 atoms, 48 k-points): from 5 s (bands at 259 k-points) to 14 s (bands at 300 k-points) on 16 vCPUs (Intel Xeon), summing to 45 s.", "BoltzTraP2, band interpolation and Boltzmann transport (8 atoms, 3 bands, 606 irreducible k-points): 7 s on 4 vCPUs (Intel Xeon).", "Together these used 12 vCPU-minutes."]}}